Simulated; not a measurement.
{"property": "how strain changes a point defect's energies", "host": "fcc Al", "formula": "Al", "defect": "Re on a site of Al", "symbol": "Re_Al", "method": "Plane-wave PAW DFT, in a supercell of 108 sites with 8×8×8 k-points, Methfessel–Paxton smearing of 0.2 eV and the defect's own symmetry, at 0 K and without vibrations, dispersion or spin–orbit coupling. It started on that site and was rattled and relaxed, and no other site was searched. PBEsol relaxed the atoms to 0.005 eV/Å without strain, and to 0.01 at each strain of the series. r²SCAN and RPBE each moved the atoms again, without strain. Each method has its own lattice and elastic constants, and its cutoff's middle is 390 eV in PBEsol, 450 eV in r²SCAN and 390 eV in RPBE. Each relaxed cell was searched for lower electronic states of that symmetry. A strained one starts from the unstrained structure and magnetic order, so another form may come lower under strain. Dipoles come from the stress less the perfect supercell's, averaged over the defect's own symmetry.", "known_error": "On about 4×4×4 k-points the main method (PBEsol, or RPBE in Fe, Co and Ni) missed 63 measured volumes of solutes and vacancies in elemental metals by just over 25% of their mean size on average, with every clear sign right, which narrowly fails a mark that was set beforehand. It was worst in iron and for both vacancies that were checked, whose contractions came out about twice the measured ones. No compound was checked. The series' departures from straight lines depend on the k-mesh, and are unsure.", "definitions": "Strain and stress are positive in tension. The conventional cell's a lies along x and its b in the plane of x and y, and tensors are listed as xx, yy, zz, yz, xz and xy. The elastic dipole is minus the formation energy's slope in the strain, with the atoms' chemical potentials fixed. The relaxation volume is that energy's slope in the pressure, where 1 Å³ is 6.24 meV/GPa. It's the crystal's change of volume at a fixed number of sites. An atom's listed neighbours are only its nearest, and may leave out bonds that are over about a tenth longer. Under biaxial strain the crystal is a film on the named plane with a free face, and under uniaxial stress a bar along the named direction with free sides, both by linear elasticity.", "notes": [], "host_crystal": {"space_group": "Fm-3m", "a_b_c_Å": {"PBEsol": [4.015, 4.015, 4.015], "r²SCAN": [3.994, 3.994, 3.994], "RPBE": [4.065, 4.065, 4.065]}, "volume_per_atom_Å3": {"PBEsol": 16.18, "r²SCAN": 15.93, "RPBE": 16.8}, "bulk_modulus_GPa": {"PBEsol": 82, "r²SCAN": 92, "RPBE": 76}, "elastic_constants_in_PBEsol_GPa": {"C11": 118, "C12": 64, "C44": 36}}, "structure_in_PBEsol": {"point_group_within_0.04_Å": "m-3m", "in_words": "One Re has 12 Al at 2.76 Å, and lies on a site of Al, which in the perfect crystal has 12 neighbours at a mean 2.84 Å.", "nearest_atoms_Å": ["Re 0.00 0.00 0.00", "Al 1.95 1.95 0.00", "Al 1.95 0.00 1.95", "Al 1.95 0.00 -1.95", "Al -1.95 1.95 0.00", "Al -1.95 -1.95 0.00", "Al 0.00 -1.95 -1.95", "Al -1.95 0.00 1.95", "Al 0.00 1.95 1.95", "Al 0.00 -1.95 1.95", "Al 1.95 -1.95 0.00", "Al -1.95 0.00 -1.95", "Al 0.00 1.95 -1.95"]}, "Bader_charges_and_volumes_in_PBEsol": "Re -3.81 e and 32.9 Å³", "elastic_dipole_eV": {"PBEsol": [-4.5, -4.5, -4.5, 0.0, 0.0, 0.0], "r²SCAN": [-3.7, -3.7, -3.7, 0.0, 0.0, 0.0], "RPBE": [-4.4, -4.4, -4.4, 0.0, 0.0, 0.0]}, "relaxation_volume_Å3": {"PBEsol": -8.8, "r²SCAN": -6.4, "RPBE": -9.3}, "slopes_of_the_formation_energy": {"meV_per_%_of_biaxial_strain": {"(1 1 1)": {"PBEsol": 50, "r²SCAN": 44, "RPBE": 47}}, "meV_per_%_of_strain_under_uniaxial_stress": {"[1 0 0]": {"PBEsol": 13, "r²SCAN": 13, "RPBE": 13}}}, "agreement_of_the_methods": "Each of the defect's volumes and slopes has 3 methods. Of the 3 that aren't close to zero, they agree on every sign, and their range is a median 13% of the largest size.", "series_in_PBEsol": {"hydrostatic_pressure": {"volume_change_%": [-1.5, 0.0, 1.5], "pressure_GPa": [1.28, 0.0, -1.19], "defect": {"change_in_formation_energy_meV": [-66, 0, 69], "mean_distance_from_Re_to_its_12_nearest_Al_Å": [2.749, 2.757, 2.766]}}, "biaxial_strain_on_(1 1 1)": {"strain_%": [-2.0, -1.0, 0.0, 1.0, 2.0], "stress_GPa": [-3.16, -1.48, 0.0, 1.28, 2.36], "volume_change_per_unit_strain": 1.12, "defect": {"change_in_formation_energy_meV": [-101, -51, 0, 52, 100], "mean_distance_from_Re_to_its_12_nearest_Al_Å": [2.743, 2.75, 2.757, 2.764, 2.771]}}, "uniaxial_stress_along_[1 0 0]": {"strain_%": [-1.0, 0.0, 1.0], "stress_GPa": [-0.74, 0.0, 0.73], "volume_change_per_unit_strain": 0.3, "defect": {"change_in_formation_energy_meV": [-10, 0, 19], "mean_distance_from_Re_to_its_12_nearest_Al_Å": [2.757, 2.757, 2.759]}}}, "run_times": ["PBEsol relaxation, in the DFT code (108 atoms): 29 s on 16 vCPUs (AMD EPYC 9755).", "PBEsol relaxation and search for lower states of the perfect supercell, in the DFT code (108 atoms): 41 s on 16 vCPUs (AMD EPYC).", "PBEsol relaxation and search for lower states, in the DFT code (108 atoms): 128 s on 16 vCPUs (AMD EPYC).", "PBEsol relaxations and searches for lower states under strain of the perfect supercell, in the DFT code, 3 runs (108 atoms): 75 to 304 s each on 16 vCPUs (AMD EPYC).", "PBEsol relaxations and searches for lower states under strain, in the DFT code, 3 runs (108 atoms): 265 to 1,620 s each on 16 vCPUs (AMD EPYC, Intel Xeon).", "r²SCAN relaxation and search for lower states of the perfect supercell, in the DFT code (108 atoms): 57 s on 16 vCPUs (AMD EPYC).", "r²SCAN relaxation and search for lower states, in the DFT code (108 atoms): 240 s on 16 vCPUs (Intel Xeon).", "RPBE relaxation and search for lower states of the perfect supercell, in the DFT code (108 atoms): 39 s on 16 vCPUs (AMD EPYC).", "RPBE relaxation and search for lower states, in the DFT code (108 atoms): 227 s on 16 vCPUs (Intel Xeon)."]}